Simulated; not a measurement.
{"formula": "Gd3MnAlS7", "space_group": "P6_3", "property": "phonon spectrum", "method": {"name": "harmonic phonons by finite displacements in r²SCAN", "program": "The DFT code for the forces and phonopy 4.13 for the interpolation, with our own scripts for the force constants and sums", "known_error": "In our tests of r²SCAN on magnetic insulators, mostly with a U, the highest optical frequency at Γ, without any longitudinal shift, was typically 1% from the measured one and at worst 35% (17 crystals), and the entropy, which lacks the spins' part, up to 22% too low (4)."}, "notes": ["The force constants are from frozen waves at 8 distinct wavevectors, on a superlattice that is at least 12 Å across.", "Its magnetic state has less symmetry than its space group, as has any distortion that comes with it, which can split modes, and where it makes two kinds of one named point, the softer is listed.", "The LO–TO splitting is from Born charges and ε∞ found by perturbation theory with PBEsol+U, on the crystal as relaxed in PBEsol+U, with a U of 3.9 eV on Mn, so the longitudinal modes and the highest frequency are less sure than the rest.", "The optical frequencies at Γ are without the shift of the longitudinal modes.", "The sums over the modes are given whether or not the crystal survives to each temperature, and leave out anharmonicity, thermal expansion and the spins' part.", "An instability between the calculated wavevectors could be missed, as could a weak one to a uniform strain.", "The Debye temperature is that of a Debye spectrum with the same mean frequency, and can lie far from the usual one, which rests on the sound waves.", "The dispersion's lines are in the reciprocal axes of the conventional cell, and run from Γ up to the wave that doubles the primitive cell. A point with * is interpolated, which is least sure for the lowest branches, and can make a real mode imaginary. At ζ = 0 the longitudinal modes have their shift for that direction. The moments make some equivalent directions unlike. Each line is only one of those, and its indices don't say which.", "The remaining notes are on the crystal's structure and ground state.", "r²SCAN can choose the wrong magnetic order, or give one to a crystal that really has none."], "caution": "The crystal's structure or ground state is in some doubt; see the notes after the results.", "structure": {"cell": {"a": 9.764, "c": 6.155}, "sites": [["Gd", "6c", 0.1512, 0.3791, 0], ["Mn", "2a", 0, 0, 0.3169], ["Al", "2b", "1/3", "2/3", 0.423], ["S", "2b", "1/3", "2/3", 0.7856], ["S", "6c", 0.1016, 0.2407, 0.582], ["S", "6c", 0.0941, 0.5732, 0.27]], "relaxed_in": "r²SCAN", "starting_structure": "a calculated one from the Materials Project"}, "values": {"has_imaginary_modes": false, "highest_frequency_cm-1": 490, "optical_frequencies_at_gamma_cm-1": [49, 70, 72, 72, 77, 77, 84, 84, 86, 86, 88, 94, 95, 95, 127, 128, 128, 131, 132, 143, 143, 149, 149, 149, 162, 171, 176, 179, 185, 185, 195, 195, 202, 204, 204, 207, 209, 209, 211, 226, 226, 230, 230, 232, 236, 236, 236, 236, 258, 258, 258, 258, 266, 267, 273, 275, 275, 286, 296, 296, 296, 359, 361, 434, 434, 448, 448, 474, 478], "highest_longitudinal_frequency_at_gamma_cm-1": 490, "frequencies_at_zone_boundary_cm-1": {"M": [43, 44, 51, 52, 65, 67, 70, 75, 76, 78, 83, 85, 89, 91, 92, 94, 101, 105, 120, 126, 135, 137, 142, 144, 148, 150, 156, 172, 174, 176, 180, 182, 192, 192, 194, 200, 202, 204, 208, 209, 211, 221, 222, 224, 230, 231, 236, 239, 240, 243, 244, 251, 251, 253, 270, 274, 274, 277, 283, 284, 291, 293, 297, 298, 360, 360, 434, 445, 449, 452, 475, 477], "A": [54, 54, 59, 59, 64, 64, 65, 65, 70, 70, 92, 92, 93, 93, 95, 95, 111, 111, 127, 127, 132, 132, 142, 142, 149, 149, 153, 153, 178, 178, 180, 180, 192, 192, 202, 202, 203, 203, 214, 214, 216, 216, 218, 218, 224, 224, 234, 234, 244, 244, 245, 245, 258, 258, 263, 263, 278, 278, 279, 279, 291, 291, 292, 292, 366, 366, 440, 440, 441, 441, 489, 489], "L": [55, 55, 62, 62, 66, 66, 68, 68, 74, 74, 82, 82, 91, 91, 100, 100, 105, 105, 128, 128, 135, 135, 140, 140, 150, 150, 153, 153, 178, 178, 186, 186, 195, 195, 199, 199, 202, 202, 211, 211, 215, 215, 218, 218, 225, 225, 229, 229, 237, 237, 248, 248, 260, 260, 265, 265, 275, 275, 282, 282, 288, 288, 295, 295, 366, 366, 441, 441, 442, 442, 487, 487]}, "dispersion_cm-1": {"(ζ, 0, 0)": {"ζ = 0": [0, 0, 0, 49, 70, 72, 72, 77, 78, 84, 84, 86, 87, 87, 94, 95, 95, 127, 128, 128, 131, 132, 143, 149, 149, 149, 155, 162, 171, 176, 179, 185, 194, 195, 195, 202, 204, 204, 207, 209, 211, 217, 226, 230, 230, 232, 236, 236, 236, 236, 245, 258, 258, 258, 266, 267, 273, 275, 275, 286, 287, 296, 296, 297, 359, 361, 434, 448, 448, 448, 474, 478], "ζ = 1/4*": [26, 28, 41, 52, 67, 70, 71, 73, 75, 81, 82, 86, 90, 91, 93, 95, 95, 119, 124, 127, 133, 135, 142, 146, 149, 150, 156, 167, 173, 175, 181, 184, 192, 193, 195, 201, 202, 205, 208, 209, 211, 220, 224, 227, 230, 231, 236, 237, 239, 239, 245, 254, 254, 256, 269, 269, 273, 277, 279, 285, 289, 295, 297, 298, 359, 361, 434, 446, 449, 451, 475, 478], "ζ = 1/2": [43, 44, 51, 52, 65, 67, 70, 75, 76, 78, 83, 85, 89, 91, 92, 94, 101, 105, 120, 126, 135, 137, 142, 144, 148, 150, 156, 172, 174, 176, 180, 182, 192, 192, 194, 200, 202, 204, 208, 209, 211, 221, 222, 224, 230, 231, 236, 239, 240, 243, 244, 251, 251, 253, 270, 274, 274, 277, 283, 284, 291, 293, 297, 298, 360, 360, 434, 445, 449, 452, 475, 477]}, "(ζ, ζ, 0)": {"ζ = 0": [0, 0, 0, 49, 70, 72, 72, 77, 78, 84, 84, 86, 87, 87, 94, 95, 95, 127, 128, 128, 131, 132, 143, 149, 149, 149, 155, 162, 171, 176, 179, 185, 194, 195, 195, 202, 204, 204, 207, 209, 211, 217, 226, 230, 230, 232, 236, 236, 236, 236, 245, 258, 258, 258, 266, 267, 273, 275, 275, 286, 287, 296, 296, 297, 359, 361, 434, 448, 448, 448, 474, 478], "ζ = 1/3*": [46, 53, 54, 56, 60, 60, 69, 69, 80, 80, 80, 82, 92, 92, 94, 95, 105, 106, 115, 127, 127, 138, 144, 144, 149, 149, 156, 174, 175, 177, 177, 186, 186, 194, 197, 197, 203, 203, 208, 210, 210, 218, 224, 229, 229, 233, 237, 238, 239, 241, 241, 252, 252, 252, 271, 271, 279, 281, 282, 282, 284, 296, 296, 299, 360, 360, 434, 447, 447, 452, 476, 476], "ζ = 1/2": [43, 44, 51, 52, 65, 67, 70, 75, 76, 78, 83, 85, 89, 91, 92, 94, 101, 105, 120, 126, 135, 137, 142, 144, 148, 150, 156, 172, 174, 176, 180, 182, 192, 192, 194, 200, 202, 204, 208, 209, 211, 221, 222, 224, 230, 231, 236, 239, 240, 243, 244, 251, 251, 253, 270, 274, 274, 277, 283, 284, 291, 293, 297, 298, 360, 360, 434, 445, 449, 452, 475, 477]}, "(0, 0, ζ)": {"ζ = 0": [0, 0, 0, 49, 70, 72, 72, 77, 77, 84, 84, 86, 86, 87, 95, 95, 95, 127, 128, 128, 131, 132, 143, 143, 149, 149, 152, 165, 171, 179, 185, 185, 195, 195, 200, 204, 204, 207, 208, 209, 209, 226, 226, 230, 230, 232, 236, 236, 236, 236, 236, 258, 258, 258, 258, 266, 273, 273, 275, 275, 296, 296, 296, 299, 360, 361, 434, 434, 448, 448, 478, 490], "ζ = 1/4*": [36, 37, 54, 61, 64, 67, 68, 68, 71, 79, 80, 88, 89, 90, 94, 95, 106, 122, 126, 131, 131, 132, 140, 146, 146, 148, 153, 165, 172, 174, 178, 191, 194, 197, 199, 201, 204, 205, 208, 214, 217, 219, 222, 223, 224, 229, 230, 235, 238, 239, 245, 256, 257, 258, 259, 261, 273, 274, 277, 289, 292, 293, 293, 295, 364, 364, 435, 436, 446, 446, 483, 490], "ζ = 1/2": [54, 54, 59, 59, 64, 64, 65, 65, 70, 70, 92, 92, 93, 93, 95, 95, 111, 111, 127, 127, 132, 132, 142, 142, 149, 149, 153, 153, 178, 178, 180, 180, 192, 192, 202, 202, 203, 203, 214, 214, 216, 216, 218, 218, 224, 224, 234, 234, 244, 244, 245, 245, 258, 258, 263, 263, 278, 278, 279, 279, 291, 291, 292, 292, 366, 366, 440, 440, 441, 441, 489, 489]}}, "density_of_states": {"bin_width_cm-1": 25, "percent_of_modes": [0, 2, 10, 11, 3, 9, 5, 10, 12, 10, 7, 10, 0, 0, 3, 0, 0, 5, 0, 3]}, "mean_frequency_cm-1": 204, "mean_frequency_by_element_cm-1": {"Gd": 98, "Mn": 150, "Al": 339, "S": 238}, "debye_temperature_of_the_mean_frequency_K": 392, "widest_gap_cm-1": 68, "branch_groups": [{"branches": 64, "range_cm-1": [0, 299], "kinetic_energy_percent": {"S": 59, "Gd": 28}}, {"branches": 2, "range_cm-1": [359, 366], "kinetic_energy_percent": {"S": 99}}, {"branches": 4, "range_cm-1": [434, 452], "kinetic_energy_percent": {"Al": 56, "S": 43}}, {"branches": 2, "range_cm-1": [474, 490], "kinetic_energy_percent": {"Al": 62, "S": 37}}], "zero_point_energy_meV_per_atom": 38.0, "vibrational_free_energy_meV_per_atom": {"50 K": 37, "100 K": 34, "200 K": 17, "298 K": -9, "600 K": -133, "1000 K": -357}, "vibrational_entropy_J_per_K_mol_atoms": {"50 K": 3.2, "100 K": 9.9, "200 K": 21.9, "298 K": 30.5, "600 K": 47.0, "1000 K": 59.6}, "isochoric_heat_capacity_J_per_K_mol_atoms": {"50 K": 6.1, "100 K": 13.6, "200 K": 20.4, "298 K": 22.6, "600 K": 24.3, "1000 K": 24.7}, "isochoric_specific_heat_at_298_K_J_per_g_K": 0.349, "mean_on_site_force_constant_N_per_m": {"Gd": 114, "Mn": 82, "Al": 216, "S": 120}, "rms_displacement_along_one_axis_at_298_K_Å": {"Gd": 0.091, "Mn": 0.098, "Al": 0.088, "S": 0.089}, "rms_displacement_along_one_axis_at_0_K_Å": {"Gd": 0.036, "Mn": 0.049, "Al": 0.05, "S": 0.051}, "rms_displacement_by_axis_at_298_K_Å": {"Gd": {"c": 0.093, "perpendicular to c": 0.091}, "Mn": {"c": 0.094, "perpendicular to c": 0.1}, "Al": {"c": 0.077, "perpendicular to c": 0.093}, "S": {"c": 0.089, "perpendicular to c": 0.09}}}, "ground_state": {"method": "r²SCAN", "program": "dft", "energy_above_hull_meV_per_atom": 2, "magnetic_order": "antiferromagnetic"}, "notes_on_the_results": {"notes": ["The zone's boundary is listed only where a wave doubles the cell. The softest mode there has 79% of its kinetic energy on Gd and 18% on S, and moves the atoms mostly perpendicular to c. Gd moves furthest.", "The forces are those of its calculated antiferromagnetic order at 0 K.", "The remaining notes are on the crystal's structure and ground state.", "Without a U, the gap in r²SCAN of a compound with moments on an open d shell can be several times too narrow."]}, "run_times": {"this_property": ["r²SCAN single point, 325 runs (spin-polarised): from 47 s (48 atoms, 32 k-points) to 5.1 min (96 atoms, 16 k-points) on 16 vCPUs, summing to 13 h.", "PBEsol+U single point, 2 runs (48 atoms, spin-polarised): 20 s (12 k-points) and 43 s (40 k-points) on 16 vCPUs (AMD EPYC).", "PBEsol+U relaxation (48 atoms, 12 k-points, spin-polarised, 7 steps): 47 s on 16 vCPUs (AMD EPYC).", "PBEsol+U single point with band energies, 3 runs (48 atoms, 40 k-points, spin-polarised): from 79 s (bands at 18 k-points) to 2.4 min (bands at 45 k-points) on 16 vCPUs (AMD EPYC), summing to 5.9 min.", "PBEsol+U DFPT permittivity and Born charges with their ground state (48 atoms, 30 k-points, further k-points of its own for the field's response, spin-polarised): 4.5 min on 16 vCPUs (AMD EPYC).", "phonopy, phonon spectrum and thermal properties from given force constants (24 atoms): 5 s on 4 vCPUs (AMD EPYC).", "phonopy, phonon density of states from given force constants (24 atoms): 3 s on 4 vCPUs (AMD EPYC).", "phonopy, phonon dispersion from given force constants (24 atoms): 2 s on 4 vCPUs (AMD EPYC).", "Together these used 204 vCPU-hours."]}}